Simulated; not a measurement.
{"material": "amorphous Sn₇₃Al₁₅Ga₁₂ oxide", "family": "amorphous oxide semiconductors", "design": {"base": "Sn", "second": "Ga", "second_percent": 12, "third": "Al", "third_percent": 15, "fourth": null, "fourth_percent": 0}, "nominal_atomic_percent": {"Al": 5.24, "Ga": 4.19, "O": 65.1, "Sn": 25.48}, "method": "One cell of this glass, which learned potentials quenched from the melt and DFT then relaxed. One cell's values scatter about the glass's. Springs kept the hot anions from pairing. So fast a quench leaves more disorder than a real glass has, and the composition may really crystallise or unmix. VASP then calculated the cells in r²SCAN+rVV10 at one k-point, without spin. A cell counts as relaxed if no force is over 0.15 eV/Å. A learned potential proposes how the ions follow a strain or a field, and directions in which it slides are pinned. That can leave one cell's modulus a fifth too high. The moduli are Voigt's averages, an upper bound. Neighbours are counted within 1.32 times the cation's usual distance to its three nearest anions, and their means are over the cations. The mean bond length averages each kind of bond's median. The formation energy is from the elements' crystals and molecules, whose runs had their own cutoff and k-meshes, with no correction. The electrons' responses are plain r²SCAN's. ε∞ is from our DFT code, by perturbation theory on a 3×3×3 mesh, with the cells as VASP had relaxed them. The ions' part of κ is VASP's, with Born charges from a finite field at one k-point. The spectrum is VASP's, of independent electrons on a 3×3×3 mesh, with the empty bands raised by HSE06's shift. Tauc's line is fitted where α is 30,000 to 200,000 per cm, and no gap is given where it ends well below the cells' lowest transitions. The index is at 633 nm, from our DFT code's ε∞, with that spectrum's dispersion.", "check_against_measurements": {"summary": "Against measurements on dense films and bulk glasses of oxides and oxynitrides, this method's mean error, and its root-mean-square error in a change, were: density 1% low and 5% (45 cases); Young's modulus 18% low and 21% (29 cases); index 1% high and 3% (34 cases); dielectric constant κ 3% low and 37% (76 cases); Tauc gap 13% low and 23% (31 cases, and 1 with no value). Over amorphous materials of all sorts, they were 1% high and 2% for 50 bond lengths, and 1% high and 13% for 53 coordination numbers. No formation energy or thermal conductivity was compared. Those cases had ε∞ from VASP's finite field at one k-point, so the index and κ with our DFT code's ε∞ haven't been compared with measurements.", "properties": {"density": {"bar": "met", "least_change_taken_as_resolved": "12%"}, "Young's modulus": {"bar": "missed, with an error in a change of 21% (23% among films), against a bar of 11% and 64% for predicting no change", "least_change_taken_as_resolved": "26%"}, "refractive index": {"bar": "missed, with an error in a change of 4.1% among films, against a bar of 3.5% and 19% for predicting no change", "least_change_taken_as_resolved": "7%"}, "dielectric constant κ": {"bar": "missed, with an error in a change of 37% (45% among films), against a bar of 15% and 90% for predicting no change", "least_change_taken_as_resolved": "57%"}, "mean bond length": {"bar": "missed, with an error in a change of 2.7% among films, against a bar of 2% and 22% for predicting no change", "least_change_taken_as_resolved": "4%"}, "mean coordination number": {"bar": "missed, with an error in a change of 13% (15% among films), against a bar of 10% and 69% for predicting no change", "least_change_taken_as_resolved": "17%"}}}, "atoms_in_the_cell": {"Al": 6, "Ga": 4, "O": 67, "Sn": 26}, "density_g_per_cm3": 6.187, "youngs_modulus_gpa": 123.843, "mean_coordination": 5.722, "mean_bond_length_angstrom": 2.034, "formation_energy_ev_per_atom": -1.969, "static_dielectric_constant": 15.596, "refractive_index": 2.092, "bulk_modulus_gpa": 94.794, "shear_modulus_gpa": 48.291, "electronic_dielectric_constant": 4.179, "hse06_gap_between_levels_at_gamma_ev": 2.46, "failures": [], "structure_from_the_learned_potential": {"cubic_cell_side_angstrom": 10.754, "positions_angstrom": {"Al": [[4.432, 4.783, 10.686], [10.12, 2.964, 4.427], [5.45, 6.532, 8.063], [10.493, 1.125, 6.975], [7.036, 9.339, 7.813], [6.94, 3.196, 4.431]], "Ga": [[3.785, 5.184, 5.575], [5.698, 5.643, 2.895], [5.017, 2.611, 2.158], [2.606, 2.523, 10.646]], "O": [[3.21, 8.671, 10.336], [0.93, 8.246, 1.734], [10.389, 10.172, 6.427], [5.879, 10.081, 3.658], [5.085, 9.896, 0.929], [6.759, 7.716, 0.186], [6.741, 7.656, 7.163], [2.123, 10.576, 2.21], [6.16, 4.263, 0.018], [3.376, 10.697, 4.982], [6.966, 5.906, 8.936], [1.092, 2.854, 9.629], [10.549, 6.921, 4.242], [10.616, 0.369, 8.666], [1.803, 5.867, 2.19], [10.239, 10.227, 3.541], [1.351, 5.586, 7.807], [4.997, 6.212, 4.562], [2.25, 6.269, 5.187], [1.444, 1.632, 6.794], [3.069, 3.604, 6.711], [9.392, 6.46, 1.534], [6.04, 9.541, 9.267], [1.334, 2.56, 1.453], [9.192, 5.22, 6.959], [7.878, 6.591, 4.651], [1.772, 6.017, 10.371], [8.825, 3.149, 10.754], [5.089, 8.965, 5.724], [9.384, 6.302, 9.799], [9.409, 1.943, 5.79], [6.637, 3.481, 6.104], [3.753, 10.427, 7.631], [9.442, 1.815, 3.011], [3.141, 3.843, 4.23], [2.725, 0.618, 10.42], [1.563, 8.762, 4.912], [0.388, 3.962, 5.846], [7.005, 0.025, 6.908], [7.051, 3.083, 8.461], [6.115, 7.531, 2.655], [8.114, 9.288, 4.732], [3.988, 1.552, 3.22], [6.986, 1.437, 4.351], [3.687, 3.508, 1.149], [5.714, 3.803, 3.362], [3.925, 7.452, 7.446], [8.074, 0.643, 10.073], [1.101, 2.088, 4.097], [8.589, 8.804, 8.569], [8.219, 9.788, 1.811], [0.025, 0.366, 0.628], [1.665, 8.507, 7.789], [5.23, 1.586, 9.324], [3.568, 8.355, 2.676], [10.079, 7.598, 6.783], [6.282, 1.621, 1.321], [4.447, 6.331, 9.638], [4.681, 1.85, 6.177], [0.329, 8.576, 10.054], [3.684, 3.692, 9.38], [4.542, 5.888, 1.399], [9.957, 2.657, 8.079], [4.954, 5.108, 7.138], [7.396, 5.203, 2.087], [10.646, 4.307, 3.28], [8.536, 3.931, 4.413]], "Sn": [[5.056, 3.154, 7.767], [7.678, 5.809, 0.17], [8.402, 3.363, 6.975], [10.558, 9.191, 8.206], [5.66, 0.236, 5.523], [1.83, 3.987, 2.742], [10.119, 8.85, 4.959], [4.828, 7.82, 1.022], [0.466, 0.971, 2.523], [3.104, 9.053, 6.363], [2.835, 2.007, 5.262], [1.302, 3.506, 7.729], [2.602, 7.005, 8.897], [0.201, 6.813, 0.437], [8.215, 0.17, 3.394], [4.303, 10.548, 9.491], [8.996, 5.612, 3.317], [0.381, 5.933, 6.052], [6.411, 7.931, 4.58], [6.959, 2.394, 10.368], [10.034, 1.752, 10.035], [4.009, 10.339, 2.936], [7.146, 9.811, 0.232], [8.481, 6.763, 7.975], [1.581, 9.739, 0.439], [1.891, 7.421, 3.406]]}}, "structure_relaxed_by_dft": {"cubic_cell_side_angstrom": 10.727, "positions_angstrom": {"Al": [[4.411, 4.796, 10.658], [10.095, 2.94, 4.413], [5.428, 6.52, 8.038], [10.465, 1.118, 6.964], [7.017, 9.301, 7.736], [6.934, 3.199, 4.419]], "Ga": [[3.77, 5.167, 5.582], [5.7, 5.64, 2.907], [4.995, 2.627, 2.164], [2.6, 2.514, 10.621]], "O": [[3.179, 8.657, 10.301], [0.931, 8.227, 1.723], [10.314, 10.145, 6.418], [5.847, 10.153, 3.589], [5.13, 9.876, 0.855], [6.786, 7.643, 0.222], [6.755, 7.621, 7.052], [2.095, 10.539, 2.204], [6.131, 4.247, 0.023], [3.313, 10.68, 4.964], [6.94, 5.924, 8.903], [1.077, 2.872, 9.611], [10.526, 6.92, 4.22], [10.611, 0.36, 8.657], [1.786, 5.863, 2.18], [10.175, 10.185, 3.501], [1.352, 5.595, 7.783], [5.005, 6.195, 4.593], [2.248, 6.265, 5.167], [1.435, 1.636, 6.781], [3.061, 3.597, 6.71], [9.389, 6.424, 1.527], [6.01, 9.429, 9.174], [1.311, 2.549, 1.44], [9.177, 5.181, 6.948], [7.92, 6.546, 4.683], [1.794, 5.979, 10.338], [8.783, 3.175, 0.001], [5.083, 8.996, 5.691], [9.388, 6.225, 9.762], [9.392, 1.932, 5.774], [6.611, 3.463, 6.091], [3.701, 10.42, 7.648], [9.389, 1.811, 2.977], [3.116, 3.847, 4.233], [2.724, 0.619, 10.41], [1.538, 8.752, 4.913], [0.397, 3.958, 5.831], [7.022, 0.051, 6.893], [7.025, 3.091, 8.456], [6.141, 7.539, 2.728], [8.048, 9.263, 4.697], [3.909, 1.592, 3.206], [7.008, 1.455, 4.351], [3.655, 3.54, 1.165], [5.687, 3.806, 3.385], [3.928, 7.451, 7.407], [8.061, 0.643, 10.021], [1.073, 2.067, 4.092], [8.536, 8.774, 8.59], [8.229, 9.751, 1.728], [0.006, 0.365, 0.614], [1.648, 8.49, 7.761], [5.227, 1.546, 9.319], [3.571, 8.353, 2.685], [10.034, 7.579, 6.775], [6.292, 1.641, 1.369], [4.432, 6.31, 9.598], [4.661, 1.829, 6.167], [0.307, 8.526, 10.027], [3.687, 3.663, 9.37], [4.544, 5.898, 1.409], [9.915, 2.635, 8.068], [4.953, 5.09, 7.125], [7.393, 5.175, 2.095], [10.635, 4.294, 3.275], [8.529, 3.92, 4.411]], "Sn": [[5.038, 3.134, 7.753], [7.685, 5.721, 0.16], [8.373, 3.338, 6.957], [10.519, 9.163, 8.188], [5.697, 0.269, 5.483], [1.839, 3.977, 2.715], [10.053, 8.838, 4.936], [4.88, 7.831, 1.098], [0.441, 0.961, 2.514], [3.091, 9.063, 6.352], [2.812, 2.007, 5.245], [1.293, 3.512, 7.713], [2.603, 7.013, 8.875], [0.23, 6.769, 0.448], [8.132, 0.161, 3.302], [4.3, 10.482, 9.499], [8.996, 5.591, 3.309], [0.385, 5.93, 6.026], [6.415, 7.833, 4.692], [6.924, 2.365, 10.352], [10.004, 1.767, 10.009], [3.96, 10.347, 2.957], [7.206, 9.692, 0.112], [8.477, 6.722, 7.956], [1.558, 9.722, 0.422], [1.878, 7.422, 3.398]]}}, "run_times": ["r²SCAN response to a field in our DFT code, 4 runs (98 to 103 atoms): 26 to 32 s each on one H100."]}